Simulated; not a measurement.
{"formula": "BaCuCo2F8", "space_group": "P-1", "property": "band gap and magnetic moments under pressure", "method": {"name": "r²SCAN+U (U = 2.3 eV on Co), from cells of slightly less and more volume with the shape and atoms relaxed, at 0 K", "program": "dft", "known_error": "In our tests of r²SCAN on nine mostly stiff crystals without moments, the gap's dE/d ln V was on average 1.0 eV from the measured one and its dE/dP 7 meV per GPa, though a soft crystal's error per GPa can be many times that, and those tests say nothing of a magnet's slopes."}, "notes": ["The remaining notes are on the crystal's structure and ground state.", "r²SCAN+U can choose the wrong magnetic order, or give one to a crystal that really has none."], "caution": "The crystal's structure or ground state is in some doubt; see the notes after the results.", "values": {"gap_slope_with_pressure_meV_per_GPa": -52.5, "gap_slope_with_log_volume_eV": 2.0, "least_direct_gap_slope_with_log_volume_eV": 1.94, "log_moment_slope_with_log_volume": 0.02, "hydrostatic_bulk_modulus_GPa": 38.2}, "structure": {"cell": {"a": 4.56, "b": 5.133, "c": 7.534, "alpha": 94.64, "beta": 91.17, "gamma": 96.55}, "sites": [["Ba", "1a", 0, 0, 0], ["Cu", "1b", 0, 0, 0.5], ["Co", "2i", 0.4742, 0.5317, 0.6934], ["F", "2i", 0.1356, 0.2273, 0.3235], ["F", "2i", 0.1517, 0.2426, 0.7102], ["F", "2i", 0.3568, 0.717, 0.4836], ["F", "2i", 0.4392, 0.7282, 0.9227]], "relaxed_in": "r²SCAN+U (U = 2.3 eV on Co)", "starting_structure": "a calculated one from the Alexandria database"}, "ground_state": {"method": "r²SCAN+U", "program": "dft", "energy_above_hull_meV_per_atom": 109, "band_gap_eV": 1.49, "magnetic_order": "antiferromagnetic"}, "notes_on_the_results": {"notes": ["With 2% less and more volume (steps of 0.02 in ln V), and the shape and atoms relaxed, in the same magnetic order, the pressure changes by +0.82 and −0.71 GPa, which is a bulk modulus of 38.2 GPa. Each 1% of volume changes a by 0.40%, b by 0.48% and c by 0.20%, and the angles too.", "The r²SCAN+U gap changes by −40 meV when squeezed and by +40 meV when stretched, so dE/d ln V is 2.00 eV and dE/dP is −52.5 meV per GPa.", "The least direct gap changes by −38 meV when squeezed and by +39 meV when stretched, so its dE/d ln V is 1.94 eV and its dE/dP is −50.8 meV per GPa.", "The integral of the spin density's size, which is 0.58 μB per atom, changes by −0.04% when squeezed and by +0.04% when stretched, so d ln m/d ln V is 0.02.", "The remaining notes are on the crystal's structure and ground state.", "The crystal has moments on Cu, which has no U, and in our tests on such compounds the gap in r²SCAN+U was typically a third of HSE06's."]}, "run_times": {"this_property": ["r²SCAN+U relaxation in a fixed cell, 11 runs (24 atoms, 112 k-points, spin-polarised): from 74 s (2 steps) to 4.7 min (6 steps) on 16 vCPUs (Intel Xeon), summing to 25 min.", "r²SCAN+U single point with band energies, 3 runs (24 atoms, 112 k-points, bands at 78 k-points, spin-polarised): 76 s to 1.8 min each on 16 vCPUs (Intel Xeon), summing to 4.5 min.", "Together these used 7.9 vCPU-hours."]}}